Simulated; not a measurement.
{"material": "amorphous MgAl₂O₄", "defect": "B in place of Al", "method": "These results are calculated by density functional theory, in the hybrid HSE06 unless a key names another functional. The film is modelled by 6 periodic cells, with no surface, which were chosen from 8 for a low energy and a wide gap. First the learned potential PET-MAD-S 1.6 quenched them from the melt at about 60 K/ps, with springs to keep hot anions from pairing. r²SCAN then aged each by keeping whichever of over 100 local disturbances lowered it, and r²SCAN+rVV10 relaxed it to zero stress. Plain r²SCAN then relaxed its atoms once more. Each site is a random Al atom of a cell. The film only relaxes about the defect, and isn't melted or annealed with it, so an impurity that was there during growth may be bonded otherwise. Our plane-wave PAW DFT code relaxed each charge at fixed volume and spin, first in r²SCAN (500 eV) from distorted starts and from the neighbouring charges' structures, and then in HSE06 (450 eV) from the best of those, at the k-point (¼, ¼, ¼), with Γ too for the band edges. Spin–orbit coupling and zero-point motion are left out. Charged cells have Kumagai and Oba's correction, and vertical levels that of Gake et al., both in our own code, with the film's dielectric constants from perturbation theory in r²SCAN, at Γ in one to three of its cells.", "known_error": "In our tests, mostly on vacancies, H and main-group guests in oxides and nitrides, a site's thermodynamic level in HSE06 moved by 0.05 eV in VASP at the same structures (root mean square), by 0.2 in a cell four times as large, and by 0.2 with 60% more starts, which moved a mean of six sites by 0.1. Most hardly moved, and a few by 1 eV or more. Those starts moved HSE06's vertical levels by 0.4 eV, and formation energies in both HSE06 and r²SCAN by 0.2, apart from two sites in Si₃N₄. Where we compared them, HSE06's gaps of such cells lay from about 1.5 eV under measured ones (SiO₂ and AlN) to about 1 over (Nb₂O₅), so whether a level near an edge is in a real film's gap isn't settled.", "check_against_measurements": "In HSE06, eleven vertical levels in amorphous oxides were 0.9 eV from measured absorption, photoemission and detrapping energies (root mean square), which misses our bar of 0.6, though an absorption also has the attraction that these leave out. The error in a change was 1.2 eV, against 2.1 for predicting none. HSE06's thermodynamic levels in two silicate glasses failed against redox potentials in melts: under 80% of pairs were in order, and changes were worse than predicting none. A melt compensates each charge and these cells don't, and the errors follow the defect's charge, by about 1 eV for each unit.", "definitions": "A level is the Fermi level at which two relaxed charges are equal in energy, whatever barrier lies between them. A vertical level keeps the atoms of its first charge, and has no attraction between electron and hole. Each method's edges are its own highest filled and lowest empty levels of the same cell with nothing added. They can be tail states, and they and the film's own traps can lie on the miscoordinated atoms that a fast quench leaves. U is the level at which a charge gains an electron less that at which it loses one. It is given only at sites where every carrier is on or beside the defect, and the spin on the B changes in both steps with no bond between anions made or broken, so its mean needn't be the difference of the mean levels. A carrier counts as spread if under about half of it lies in a sphere of 15 atoms' volume. So small a cell can't hold a shallow, hydrogen-like state. A state with no unpaired electron is spin-restricted. Each method has its own state of each charge, which is the lowest that it found, except that one with a spread carrier has to be 0.7 eV lower to count, and one with a carrier trapped elsewhere 0.5 eV. Charges that weren't tried can be lower, as the film itself can trap further carriers. A bond is any contact within 0.45 Å of the covalent radii's sum that no third atom bridges at over 80°. Formation energies have the Fermi level at the method's own valence edge, and exchange atoms with α-rhombohedral B and fcc Al. They leave out what the glass itself gained, where undoing the defect shows a gain. If the B held all the change, its formal valence would be the charge plus 3. An atom's spin or share is that in its Voronoi cell.", "charges_tried": ["+1", "0", "−1"], "site": "2 of 6", "place_angstrom": [2.11, 7.1, 7.51], "bonds_of_the_Al_that_was_there_in_r2scan": "O at 1.70, O at 1.76, O at 1.77, O at 1.78 Å", "the_host_cells_atoms_by_number_of_bonds_in_r2scan": {"Al": {"4": 19, "5": 10, "6": 1}, "Mg": {"4": 4, "5": 9, "6": 2}, "O": {"3": 37, "4": 21, "5": 2}}, "structure_before_relaxing_made_from_the_r2scan_host": {"lattice_angstrom": [[10.56, -0.087, -0.079], [-0.087, 10.398, -0.064], [-0.079, -0.064, 10.537]], "positions_angstrom": {"Al1": [5.94, 4.64, 3.95], "Al2": [5.95, 8.76, 10.22], "Al3": [5.32, 10.09, 2.38], "Al4": [1.57, 4.06, 5.1], "Al5": [8.89, 0.0, 6.68], "Al6": [9.71, 3.0, 6.85], "Al7": [7.87, 10.24, 4.1], "Al8": [3.29, 1.62, 6.0], "Al9": [7.21, 6.09, 9.44], "Al10": [3.18, 3.06, 10.16], "Al11": [3.85, 9.22, 8.39], "Al12": [7.29, 5.31, 6.71], "Al13": [7.19, 7.39, 4.43], "Al14": [5.62, 9.8, 5.71], "Al15": [7.66, 0.69, 9.35], "Al16": [1.58, 4.3, 8.34], "Al17": [3.23, 5.03, 2.87], "Al18": [1.91, 7.24, 1.39], "Al19": [8.94, 4.17, 0.92], "Al20": [9.5, 0.74, 1.58], "Al21": [7.02, 2.3, 2.41], "Al22": [2.99, 9.63, 4.07], "Al23": [0.29, 9.25, 0.01], "Al24": [0.28, 5.65, 2.69], "Al25": [8.62, 8.23, 8.34], "Al26": [1.85, 6.88, 4.58], "Al27": [1.07, 2.92, 1.7], "Al28": [1.96, 0.83, 8.61], "Al29": [5.17, 1.2, 8.77], "Mg30": [10.23, 6.02, 9.62], "Mg31": [6.69, 2.31, 6.57], "Mg32": [3.83, 2.1, 2.9], "Mg33": [4.25, 4.38, 7.03], "Mg34": [10.3, 2.08, 9.4], "Mg35": [4.41, 6.1, 9.24], "Mg36": [8.94, 4.28, 4.41], "Mg37": [4.57, 6.79, 5.51], "Mg38": [6.35, 3.65, 9.91], "Mg39": [0.56, 1.37, 4.51], "Mg40": [9.75, 6.82, 6.17], "Mg41": [5.39, 6.77, 1.65], "Mg42": [0.98, 9.42, 6.35], "Mg43": [2.75, 0.15, 0.73], "Mg44": [10.33, 8.89, 3.32], "O45": [0.87, 0.31, 9.89], "O46": [1.13, 6.06, 8.43], "O47": [6.85, 2.01, 8.51], "O48": [5.71, 8.7, 1.39], "O49": [0.41, 5.51, 4.59], "O50": [5.92, 5.77, 0.06], "O51": [4.77, 2.57, 9.85], "O52": [8.52, 5.19, 10.15], "O53": [1.61, 4.31, 2.65], "O54": [6.11, 6.34, 3.42], "O55": [0.61, 6.15, 0.96], "O56": [1.29, 9.89, 4.38], "O57": [5.68, 4.97, 5.69], "O58": [5.03, 10.1, 7.43], "O59": [9.62, 1.39, 7.53], "O60": [6.12, 9.73, 3.87], "O61": [10.45, 3.32, 0.46], "O62": [2.68, 2.33, 1.16], "O63": [8.12, 0.9, 2.69], "O64": [4.63, 2.36, 6.94], "O65": [4.52, 8.06, 9.48], "O66": [2.53, 2.45, 4.56], "O67": [10.39, 3.8, 8.21], "O68": [9.96, 8.0, 9.45], "O69": [9.0, 1.08, -0.07], "O70": [9.61, 8.75, 6.77], "O71": [0.25, 1.66, 2.55], "O72": [1.13, 7.42, 6.07], "O73": [-0.03, 3.13, 5.34], "O74": [9.53, 0.26, 4.97], "O75": [7.96, 9.85, 8.13], "O76": [8.36, 6.48, 7.75], "O77": [3.07, 4.66, 9.46], "O78": [8.13, 3.71, 6.42], "O79": [8.14, 6.05, 5.21], "O80": [3.52, 0.34, 9.36], "O81": [7.22, 0.48, 5.85], "O82": [3.3, 7.98, 4.54], "O83": [6.11, 8.03, 5.73], "O84": [5.53, 1.43, 2.25], "O85": [2.94, 5.44, 4.57], "O86": [2.28, 4.03, 6.73], "O87": [1.94, 0.85, 6.87], "O88": [2.26, 8.82, 7.86], "O89": [4.11, 0.25, 5.17], "O90": [1.86, 2.53, 9.07], "O91": [3.5, 10.23, 2.47], "O92": [10.05, 9.51, 1.48], "O93": [7.49, 3.19, 0.99], "O94": [1.05, 7.36, 3.04], "O95": [9.29, 4.79, 2.52], "O96": [6.24, 5.06, 8.22], "O97": [1.91, 8.72, 0.55], "O98": [3.41, 6.4, 1.8], "O99": [7.15, 3.38, 3.81], "O100": [6.13, 0.09, 10.0], "O101": [7.28, 7.84, 9.6], "O102": [3.73, 6.42, 7.29], "O103": [4.6, 3.99, 2.98], "O104": [8.44, 8.5, 3.86], "B105": [2.11, 7.1, 7.51]}}, "gap_in_hse06_ev": 5.35, "gap_in_r2scan_ev": 4.29, "levels": [{"charges": "+1/0", "above_valence_edge_in_hse06_ev": 0.54, "below_conduction_edge_in_hse06_ev": 4.81, "above_valence_edge_in_r2scan_ev": -0.17, "notes_on_hse06": ["Here the spin changes on the atoms beside the B, and hardly on the B itself."]}, {"charges": "0/−1", "above_valence_edge_in_hse06_ev": 5.3, "below_conduction_edge_in_hse06_ev": 0.04, "above_valence_edge_in_r2scan_ev": 4.42, "notes_on_hse06": ["Here a carrier lies mainly on the film's atoms beyond the defect's first neighbours at charge −1, in a trap that the film has anyway or that the defect made."]}], "vertical_levels": [{"from_charge": "+1", "to_charge": "0", "above_valence_edge_in_hse06_ev": 2.37, "below_conduction_edge_in_hse06_ev": 2.98}], "states_in_hse06": [{"charge": "+1", "unpaired_electrons": 1, "carriers": "on or beside the defect", "lowest_of_the_charges_tried_at_fermi_levels": "below 0.54 eV", "formation_energy_in_r2scan_ev": 1.68, "correction_included_in_hse06_ev": 0.15, "bonds_of_the_added_B": "O at 1.45, O at 1.45, O at 1.49, O at 1.54 Å", "atoms_with_most_spin": [{"atom": "O46", "spin": 0.78, "from_the_added_atom_angstrom": 1.5, "bonds": "B at 1.54, Al at 1.95, Mg at 2.22 Å"}], "other_minima": [{"uncorrected_energy_over_this_in_hse06_ev": -0.19, "unpaired_electrons": 1, "carriers": "some trapped elsewhere in the film"}], "unpaired_electrons_tried_in_either_method": [1], "starts": {"HSE06": 4, "r²SCAN": 13}, "largest_force_ev_per_angstrom": 0.037, "relaxed_positions_of_atoms_that_moved_over_0.15_angstrom": {"Mg42": [1.08, 9.3, 6.43], "O46": [1.49, 6.23, 8.38], "O59": [9.66, 1.54, 7.57], "O67": [10.47, 4.13, 8.12], "O72": [1.29, 7.17, 6.31], "O88": [2.38, 8.51, 7.79], "O102": [3.58, 6.48, 7.24], "B105": [2.29, 7.12, 7.41]}}, {"charge": "0", "unpaired_electrons": 0, "lowest_of_the_charges_tried_at_fermi_levels": "above 0.54 eV and below 5.30 eV", "formation_energy_in_r2scan_ev": 1.51, "bonds_of_the_added_B": "O at 1.34, O at 1.39, O at 1.40 Å", "other_minima": [{"uncorrected_energy_over_this_in_hse06_ev": 0.11, "unpaired_electrons": 0}], "unpaired_electrons_tried_in_either_method": [0], "starts": {"HSE06": 2, "r²SCAN": 13}, "largest_force_ev_per_angstrom": 0.041, "relaxed_positions_of_atoms_that_moved_over_0.15_angstrom": {"Al5": [8.91, 0.14, 6.85], "Al6": [9.71, 3.2, 6.93], "Al7": [7.93, 10.27, 4.25], "Al13": [6.99, 7.55, 4.39], "Al15": [7.58, 0.74, 9.49], "Al18": [1.97, 7.17, 1.22], "Al24": [0.38, 5.59, 2.48], "Al26": [1.7, 6.85, 4.5], "Mg30": [10.26, 5.97, 9.39], "Mg36": [9.02, 4.45, 4.36], "Mg37": [4.42, 6.78, 5.5], "Mg40": [9.32, 7.36, 5.9], "Mg44": [10.47, 8.73, 3.47], "O46": [1.4, 6.26, 8.16], "O49": [0.5, 5.36, 4.4], "O53": [1.73, 4.3, 2.46], "O55": [0.72, 6.05, 0.71], "O56": [1.33, 10.07, 4.31], "O59": [9.56, 1.61, 7.66], "O60": [6.21, 9.56, 3.9], "O67": [10.47, 4.12, 8.21], "O69": [8.95, 1.02, 0.07], "O70": [9.66, 8.95, 7.01], "O72": [0.5, 7.76, 5.32], "O74": [9.53, 0.37, 5.15], "O75": [7.91, 9.95, 8.25], "O76": [8.25, 6.63, 7.69], "O79": [7.97, 6.12, 5.13], "O80": [3.4, 0.25, 9.31], "O82": [3.14, 7.99, 4.6], "O83": [5.95, 8.01, 5.79], "O84": [5.59, 1.42, 2.41], "O87": [2.0, 0.72, 6.92], "O88": [2.36, 8.39, 7.6], "O94": [1.13, 7.25, 2.82], "O104": [8.49, 8.51, 4.16], "B105": [2.42, 6.99, 7.69]}}, {"charge": "−1", "unpaired_electrons": 1, "carriers": "some trapped elsewhere in the film", "lowest_of_the_charges_tried_at_fermi_levels": "above 5.30 eV", "formation_energy_in_r2scan_ev": 5.93, "correction_included_in_hse06_ev": 0.27, "bonds_of_the_added_B": "O at 1.46, O at 1.49, O at 1.49, O at 1.55 Å", "atoms_with_most_spin": [{"atom": "Al10", "spin": 0.4, "from_the_added_atom_angstrom": 4.8, "bonds": "O at 1.73, O at 1.83, O at 1.86, O at 1.98 Å"}, {"atom": "Al17", "spin": 0.15, "from_the_added_atom_angstrom": 5.3, "bonds": "O at 1.74, O at 1.76, O at 1.82, O at 1.84 Å"}], "other_minima": [{"uncorrected_energy_over_this_in_hse06_ev": 0.08, "unpaired_electrons": 1}], "unpaired_electrons_tried_in_either_method": [1], "starts": {"HSE06": 3, "r²SCAN": 18}, "largest_force_ev_per_angstrom": 0.01, "relaxed_positions_of_atoms_that_moved_over_0.15_angstrom": {"Al4": [1.59, 4.05, 4.95], "Al10": [3.2, 3.24, 10.29], "Al16": [1.72, 4.36, 8.19], "Al17": [3.21, 4.95, 2.69], "Al28": [2.0, 0.96, 8.69], "Mg30": [10.38, 6.02, 9.54], "Mg42": [1.1, 9.29, 6.46], "O46": [1.41, 6.18, 8.35], "O53": [1.52, 4.23, 2.76], "O62": [2.62, 2.14, 1.2], "O67": [10.49, 3.96, 8.13], "O72": [1.29, 7.26, 6.22], "O77": [3.38, 4.54, 9.01], "O86": [2.29, 3.93, 6.59], "O88": [2.28, 8.49, 7.88], "O102": [3.54, 6.54, 7.21]}}]}